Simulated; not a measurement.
{"formula": "ScRuSi2", "space_group": "Pnma", "property": "Bader charges", "method": {"name": "r²SCAN, with Bader's analysis of the density", "program": "our DFT code", "known_error": "In our tests on over 100 crystals, our DFT code's and VASP's mean charges of an element differed by 0.01 e in the median, and by about 0.3 e at most, in perchlorates, where our DFT code's match a calculation with all the electrons."}, "notes": ["Sites are numbered by element in the order of the structure's list, and are given only where an element's atoms differ by 0.05 e or more.", "A Bader charge is not an oxidation state: in a salt it's usually smaller, and in an alloy it also counts how the atoms share the space.", "Our own script averages the atoms' charges, and gives any maximum of the density on a bond between two like atoms of a non-metal or metalloid to those atoms.", "Electrons between the atoms, as in an electride, count as an atom's unless the density has a maximum there."], "values": {"mean_charges_e": {"Sc": 1.57, "Ru": -1.2, "Si": -0.18}, "charges_of_unlike_sites_e": {"Si1": 0.11, "Si2": -0.47}, "mean_basin_volumes_Å3": {"Sc": 10.4, "Ru": 19.2, "Si": 16.1}}, "structure": {"cell": {"a": 6.376, "b": 4.011, "c": 9.652}, "sites": [["Sc", "4c", 0.2258, 0.25, 0.1852], ["Ru", "4c", 0.091, 0.25, 0.9023], ["Si", "4c", 0.247, 0.25, 0.4786], ["Si", "4c", 0.4661, 0.25, 0.838]], "relaxed_in": "r²SCAN", "starting_structure": "a calculated one from the Alexandria database"}, "ground_state": {"method": "r²SCAN", "program": "our DFT code", "energy_above_hull_meV_per_atom": 62, "magnetic_order": "none"}, "run_times": {"this_property": ["Our DFT code, r²SCAN single point with Bader charges (16 atoms, 360 k-points): 18 s on 16 vCPUs (AMD EPYC)."]}}